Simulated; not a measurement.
{"formula": "Al2SnSe4", "space_group": "I4/m", "property": "effective masses", "method": {"name": "r²SCAN+rVV10 without spin–orbit coupling or phonons, as the bare bands' conductivity masses, averaged over each edge's carriers at 300 K", "program": "The DFT code and BoltzTraP2 26.3.1", "known_error": "In our tests against HSE06 with spin–orbit coupling, r²SCAN's mean masses were 8% off for the electrons of 12 semiconductors and 13% off for the holes of nine, which were mostly too light."}, "notes": ["A carrier's mass is the harmonic mean over directions.", "The distance to the next band is the least at one k-point, among the states within 0.1 eV of the edge.", "Spin–orbit coupling on its heavy atoms can change the masses markedly.", "Coordinates of k are in the reciprocal axes of the conventional cell."], "caution": "The crystal's structure or ground state is in some doubt; see the notes after the results.", "values": {"electron_mass_mₑ": 0.49, "electron_masses_by_direction_mₑ": {"in the ab plane": 0.71, "along c": 0.31}, "electron_density_of_states_mass_mₑ": 0.52, "effective_density_of_conduction_states_at_300_K_per_cm3": 9.3e+18, "conduction_bottom_at": "Γ", "distance_to_the_next_conduction_band_eV": 2.32, "hole_mass_mₑ": 0.89, "hole_masses_by_direction_mₑ": {"in the ab plane": 0.65, "along c": 3.3}, "hole_density_of_states_mass_mₑ": 4.2, "effective_density_of_valence_states_at_300_K_per_cm3": 2.2e+20, "valence_top_at": "near k = (0.38, 0.11, 0.13)", "distance_to_the_next_valence_band_eV": 0.44}, "structure": {"cell": {"a": 7.735, "c": 6.154}, "sites": [["Al", "4d", 0, 0.5, 0.25], ["Sn", "2a", 0, 0, 0], ["Se", "8h", 0.1808, 0.3454, 0]], "relaxed_in": "r²SCAN+rVV10", "starting_structure": "a calculated one from the Alexandria database"}, "ground_state": {"method": "r²SCAN+rVV10", "program": "dft", "energy_above_hull_meV_per_atom": 97, "magnetic_order": "none"}, "notes_on_the_results": {"notes": ["The remaining notes are on the crystal's structure and ground state.", "Another structure of this formula, one built by analogy with a form of PbAl₂Se₄, in space group Cccm, lies 69 meV per atom below the crystal.", "At its size, the gap in r²SCAN+rVV10 is typically 20 to 40% too narrow, by our tests, and can be under half the real one."]}, "run_times": {"this_property": ["r²SCAN+rVV10 single point with band energies, 3 runs (7 atoms, 5×5×5 k-mesh): from 11 s (bands at 52 k-points) to 22 s (bands at 12 k-points) on 4 vCPUs, summing to 52 s.", "r²SCAN+rVV10 single point with band energies, 4 runs (7 atoms, 5×5×5 k-mesh): from 8 s (bands at 243 k-points) to 11 s (bands at 320 k-points) on 16 vCPUs, summing to 37 s.", "BoltzTraP2, band interpolation and Boltzmann transport (7 atoms, 3 bands, 549 irreducible k-points): 32 s on 4 vCPUs (AMD EPYC).", "Together these used 15 vCPU-minutes."]}}